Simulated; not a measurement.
{"formula": "CaRu2Sn2B", "space_group": "P4/mmm", "property": "electric field gradients and quadrupole couplings", "method": {"name": "r²SCAN", "program": "dft", "known_error": "In our tests on 74 crystals, 83 quadrupole couplings of various elements lay typically 10% from the measured ones, and within 25% four times in five, though small ones can be far off."}, "notes": ["The gradients are for atoms at rest. Vzz is the tensor's principal value of largest size. A coupling is the size of eQVzz/h, for the isotope's tabulated quadrupole moment Q (Stone, IAEA, INDC(NDS)-0833, 2021).", "Spin–orbit coupling is left out, which can move the gradients at and beside Sn. In our tests it moved some heavy elements' by next to nothing, and Bi's in Bi₂Se₃ by over half."], "caution": "Some of these results are doubtful; see the notes after them.", "values": {"sites": {"Ca": {"Vzz_1e21_V_per_m2": -0.38, "asymmetry": 0.0, "isotope": "43Ca", "quadrupole_coupling_size_MHz": 0.373, "highest_NQR_line_MHz": 0.08}, "Ru": {"Vzz_1e21_V_per_m2": -4.37, "asymmetry": 0.7, "isotope": "101Ru", "quadrupole_coupling_size_MHz": 48.6, "highest_NQR_line_MHz": 13.5}, "Sn": {"Vzz_1e21_V_per_m2": 3.03, "asymmetry": 0.0}, "B": {"Vzz_1e21_V_per_m2": 2.01, "asymmetry": 0.0, "Vzz_axis": "along c", "isotope": "11B", "quadrupole_coupling_size_MHz": 1.98, "highest_NQR_line_MHz": 0.988}}}, "structure": {"cell": {"a": 4.239, "c": 6.143}, "sites": [["Ca", "1a", 0, 0, 0], ["Ru", "2e", 0, 0.5, 0.5], ["Sn", "2h", 0.5, 0.5, 0.2318], ["B", "1b", 0, 0, 0.5]], "relaxed_in": "r²SCAN", "starting_structure": "a calculated one from the Alexandria database"}, "ground_state": {"method": "r²SCAN", "program": "dft", "energy_above_hull_meV_per_atom": 42, "magnetic_order": "none"}, "notes_on_the_results": {"notes": ["By Löwdin's projections, B's p orbital along the axis of Vzz holds 0.61 electrons, and the two across it 0.87 each on average. These counts move charge from anions to cations, so they compare only between sites with like neighbours, and to about 0.03 electron. In our tests such counts followed large changes of a gradient, but not always those of about 10%.", "At Ca, Ru and Sn, a coarser mesh of k-points may change the gradient by up to a quarter, or by 0.04 × 10²¹ V/m² where it is small."]}, "run_times": {"this_property": ["r²SCAN single point with electric field gradients (6 atoms, 3,528 k-points): 13 s on 16 vCPUs (AMD EPYC).", "r²SCAN single point with electric field gradients (6 atoms, 1,694 k-points): 17 s on 4 vCPUs (Intel Xeon).", "r²SCAN single point (6 atoms, 810 k-points): 14 s on 4 vCPUs (AMD EPYC).", "Together these used 5.5 vCPU-minutes."]}}